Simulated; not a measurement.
{"formula": "Y2MoTe3O12", "space_group": "Pnma", "property": "pair of antisites", "of": {"defect": "Mo and Te on each other's sites", "charge": 0}, "method": {"name": "r²SCAN+rVV10 supercell, relaxed in a fixed cell", "program": "dft", "known_error": "It wasn't checked against measurement; in our tests larger cells changed it by up to 0.52 eV, and may change it by more where the two atoms aren't neighbours or leave their sites."}, "notes": ["Two nearby atoms of unlike elements, from among Mo, Te and Y, were exchanged in a supercell of 144 atoms that repeats every 10.4 Å, and all atoms were relaxed in the fixed cell.", "Only the neutral defect was calculated, though in a crystal with a gap a charged one may cost less.", "An element's sites are numbered in the order in which the structure lists them.", "The values leave out spin–orbit coupling.", "The remaining notes are on the crystal's structure and ground state.", "In a wide-gap oxide of Ti, V, Nb, Ta, Mo or W, the gap in r²SCAN+rVV10 is typically 0 to 15% below the measured edge of absorption, by our tests."], "values": {"energy_to_exchange_two_nearby_atoms_eV": 0.9}, "structure": {"cell": {"a": 17.364, "b": 11.098, "c": 5.189}, "sites": [["Y", "8d", 0.0609, 0.0777, 0.2467], ["Mo", "4c", 0.1772, 0.25, 0.7349], ["Te", "4c", 0.4515, 0.25, 0.7807], ["Te", "8d", 0.1709, 0.5863, 0.7279], ["O", "4c", 0.0377, 0.25, 0.4885], ["O", "4c", 0.1197, 0.25, 0.0234], ["O", "4c", 0.2703, 0.25, 0.849], ["O", "4c", 0.3587, 0.25, 0.354], ["O", "8d", 0.0104, 0.6151, 0.0982], ["O", "8d", 0.071, 0.5633, 0.5832], ["O", "8d", 0.1596, 0.5111, 0.0418], ["O", "8d", 0.1716, 0.1181, 0.5354]], "relaxed_in": "r²SCAN+rVV10", "starting_structure": "a measured one from the Crystallography Open Database"}, "ground_state": {"method": "r²SCAN+rVV10", "program": "dft", "energy_above_hull_meV_per_atom": 0, "magnetic_order": "none"}, "notes_on_the_results": {"notes": ["The cheapest pair is Mo–Te2 (4.10 Å), whose exchange takes 0.90 eV.", "The mean distance to the atoms that were nearest to each site goes from 1.78 to 2.09 Å with Te on Mo's site (4 O, which end at 1.88 to 2.70 Å) and from 1.92 to 1.81 Å with Mo on Te2's site (3 O). Those atoms are each site's nearest before the swap, and needn't be so afterwards. The distances that shorten by 0.4 Å or more, to under 3.6 Å, are 1 Mo–O from 2.86 to 1.69 Å, 1 Mo–O from 3.40 to 2.62 Å, 1 Mo–Te from 4.01 to 3.52 Å, 1 O–Te from 4.16 to 3.39 Å, 1 O–O from 3.62 to 2.67 Å, 1 O–O from 4.32 to 2.78 Å and 3 more, which may include new bonds. One O atom moves by 2.0 Å.", "The crystal's gap in r²SCAN+rVV10 is 3.18 eV, and the swap leaves no level deep in it, and no free electrons or holes. Its filled levels lie up to about 0.1 eV above the valence band.", "A learned potential (PET-OMat) gave DFT its first guesses, and looked for other minima only for other pairs. Also relaxed: Mo–Te2 (3.73 Å), 0.65 eV higher; Te2–Y (3.77 Å), 0.99 eV higher; Te2–Y (4.03 Å), 1.26 eV higher; Te2–Y (3.63 Å), 1.42 eV higher; Te1–Y (3.84 Å), 1.56 eV higher; Te1–Y (3.64 Å), 1.92 eV higher; Mo–Te2 (4.14 Å), 3.22 eV higher; Mo–Te1 (3.92 Å), 3.53 eV higher. Further pairs were relaxed only with that potential, which puts Mo–Y (3.85 Å) and Mo–Y (3.76 Å) higher, though it can misrank them."]}, "run_times": {"this_property": ["Choice of a supercell: 1 s on 16 vCPUs (AMD EPYC).", "The learned potential PET-OMat, relaxations of a supercell with an antisite pair (144 atoms, 11 defect positions): 5.5 min on 16 vCPUs (AMD EPYC).", "r²SCAN+rVV10 relaxation in a fixed cell, 10 runs (144 atoms, 4 k-points): from 77 s (8 steps) to 3.2 min (17 steps) on 16 vCPUs (AMD EPYC), summing to 20 min.", "r²SCAN+rVV10 single point, 19 runs: from 15 s (72 atoms, 8 k-points) to 98 s (144 atoms, 4 k-points, spin-polarised) on 16 vCPUs (AMD EPYC), summing to 24 min.", "Together these used 13 vCPU-hours.", "Its runs, timed or not, include those on the perfect crystal."]}}